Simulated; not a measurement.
{"formula": "ScIrPtIn", "space_group": "I-4m2", "property": "plasma frequency and Fermi velocity", "method": {"name": "r²SCAN", "program": "The DFT code and BoltzTraP2 26.3.1", "known_error": "In our tests on 28 metals, its plasma frequencies missed the measured ones by 13% in the median and were mostly too high, most of all in the magnets Fe and FeSn, at 1.7 and 2.6 times the measured."}, "notes": ["BoltzTraP2 interpolated the bands from 288 irreducible k-points. The sums over the Fermi surface are at 300 K, without spin–orbit coupling. The plasma frequency is Drude's, unscreened. All electrons are taken to have one mean free path λ, which isn't calculated. Correlations that make electrons heavier are left out."], "values": {"plasma_frequency_eV": 5.33, "rms_fermi_velocity_1e5_m_per_s": 8.8, "resistivity_times_mean_free_path_1e-16_ohm_m2": 15.5, "lowest_plasma_frequency_eV": 2.82, "highest_plasma_frequency_eV": 8.33, "resistivity_times_mean_free_path_along_best_axis_1e-16_ohm_m2": 6.5, "resistivity_times_mean_free_path_along_worst_axis_1e-16_ohm_m2": 49.8}, "structure": {"cell": {"a": 4.281, "c": 7.365}, "sites": [["Sc", "2a", 0, 0, 0], ["Ir", "2c", 0, 0.5, 0.25], ["Pt", "2d", 0, 0.5, 0.75], ["In", "2b", 0, 0, 0.5]], "relaxed_in": "r²SCAN", "starting_structure": "a calculated one from the Alexandria database"}, "ground_state": {"method": "r²SCAN", "program": "dft", "energy_above_hull_meV_per_atom": 15, "magnetic_order": "none"}, "notes_on_the_results": {"notes": ["The plasma frequency is 2.82 eV in the ab plane and 8.33 along c, with a root mean square of 5.33. On their own k-mesh, these sums have 0.24 states per eV and atom at the Fermi level.", "The resistivity times λ is 49.8 × 10⁻¹⁶ Ω m² in the ab plane and 6.50 along c, with a harmonic mean of 15.5."]}, "run_times": {"this_property": ["r²SCAN single point with band energies, 3 runs (4 atoms, 9×9×9 k-mesh): from 13 s (bands at 105 k-points) to 18 s (bands at 320 k-points) on 4 vCPUs (AMD EPYC), summing to 46 s.", "BoltzTraP2, band interpolation and Boltzmann transport, 2 runs (4 atoms, 4 bands): 8 s (105 irreducible k-points) and 9 s (288 irreducible k-points) on 4 vCPUs (AMD EPYC).", "Together these used 4.2 vCPU-minutes."]}}